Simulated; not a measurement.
{"formula": "Sc2Rh", "space_group": "I4/mcm", "property": "magnetic moments under pressure", "method": {"name": "r²SCAN, from cells of slightly less and more volume with the shape and atoms relaxed, at 0 K", "program": "dft", "known_error": "In our tests of r²SCAN on three strongly magnetic metals, the net moment's fall with pressure was within 12% of the measured one in two of them, but three times too small in YFe₂, and in 29 crystals whose d ln m/d ln V was 1 or more, another meta-GGA found no magnetic order in half, and typically differed by a factor of two in the rest."}, "caution": "Some of these results are doubtful; see the notes after them.", "values": {"log_moment_slope_with_log_volume": null, "hydrostatic_bulk_modulus_GPa": 96.6}, "structure": {"cell": {"a": 6.412, "c": 5.835}, "sites": [["Sc", "8h", 0.1772, 0.6772, 0], ["Rh", "4a", 0, 0, 0.25]], "relaxed_in": "r²SCAN", "starting_structure": "a calculated one from the Alexandria database"}, "ground_state": {"method": "r²SCAN", "program": "dft", "energy_above_hull_meV_per_atom": 29, "magnetic_order": "ferromagnetic", "kind_of_order_is_decided_in_this_method": false}, "notes_on_the_results": {"notes": ["With 2% less and more volume (steps of 0.02 in ln V), and the shape and atoms relaxed, in the same magnetic order, the pressure changes by +1.98 and −1.89 GPa, which is a bulk modulus of 96.6 GPa. Each 1% of volume changes a by 0.29% and c by 0.42%.", "The integral of the spin density's size, which is 0.11 μB per atom, changes by −56.43% when squeezed and by +16.38% when stretched. Those make no single slope, as where the spin state changes. The squeezed side alone gives a d ln m/d ln V of 28.22 and the stretched side 8.19, and neither counts as a result.", "Its elastic constants didn't settle whether the structure is mechanically stable, and these results are for it with its symmetry kept.", "The remaining notes are on the crystal's structure and ground state.", "The magnetic order is undecided, since the lowest states are too close to rank with confidence. DFT often gives a metal weak moments that the real one lacks, so this one's may not be real."]}, "run_times": {"this_property": ["r²SCAN relaxation in a fixed cell, 8 runs (6 atoms, 9×9×9 k-mesh, spin-polarised): from 12 s (1 step) to 28 s (3 steps) on 16 vCPUs (AMD EPYC), summing to 2.4 min."]}}